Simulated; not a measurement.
{"formula": "Li5GaO4", "space_group": "Pbca", "property": "electric field gradients and quadrupole couplings", "method": {"name": "r²SCAN", "program": "dft", "known_error": "In our tests on 74 crystals, 83 quadrupole couplings of various elements lay typically 10% from the measured ones, and within 25% four times in five, though small ones can be far off."}, "notes": ["The gradients are for atoms at rest. Vzz is the tensor's principal value of largest size. A coupling is the size of eQVzz/h, for the isotope's tabulated quadrupole moment Q (Stone, IAEA, INDC(NDS)-0833, 2021). A site's number counts its element's sites in the structure's order.", "The remaining notes are on the crystal's structure and ground state.", "The gap in r²SCAN is typically 20 to 30% too narrow, by our tests."], "caution": "Some of these results are doubtful; see the notes after them.", "structure": {"cell": {"a": 9.046, "b": 9.135, "c": 9.115}, "sites": [["Li", "8c", 0.1032, 0.1568, 0.1184], ["Li", "8c", 0.1044, 0.6465, 0.8729], ["Li", "8c", 0.127, 0.1211, 0.8543], ["Li", "8c", 0.164, 0.1202, 0.3927], ["Li", "8c", 0.1401, 0.6063, 0.6113], ["Ga", "8c", 0.1175, 0.6175, 0.1453], ["O", "8c", -0.0005, 0.7439, 0.0325], ["O", "8c", 0.0131, 0.0049, 0.2497], ["O", "8c", 0.2385, 0.7453, 0.2491], ["O", "8c", 0.2446, 0.5338, 0.0083]], "relaxed_in": "r²SCAN", "starting_structure": "a measured one from the Crystallography Open Database"}, "values": {"sites": {"Li1": {"Vzz_1e21_V_per_m2": 0.164, "asymmetry": 0.93, "isotope": "7Li", "quadrupole_coupling_size_MHz": 0.159, "highest_NQR_line_MHz": 0.09}, "Li2": {"Vzz_1e21_V_per_m2": 0.181, "asymmetry": 0.1, "isotope": "7Li", "quadrupole_coupling_size_MHz": 0.175, "highest_NQR_line_MHz": 0.088}, "Li3": {"Vzz_1e21_V_per_m2": -0.096, "asymmetry": 0.56, "isotope": "7Li", "quadrupole_coupling_size_MHz": 0.093, "highest_NQR_line_MHz": 0.049}, "Li4": {"Vzz_1e21_V_per_m2": 0.23, "asymmetry": 0.9, "isotope": "7Li", "quadrupole_coupling_size_MHz": 0.224, "highest_NQR_line_MHz": 0.126}, "Li5": {"Vzz_1e21_V_per_m2": -0.167, "asymmetry": 0.33, "isotope": "7Li", "quadrupole_coupling_size_MHz": 0.161, "highest_NQR_line_MHz": 0.082}, "Ga": {"Vzz_1e21_V_per_m2": -4.45, "asymmetry": 0.43, "Vzz_axis": "at 14° to its shortest bond (to O)", "isotope": "69Ga", "quadrupole_coupling_size_MHz": 18.4, "highest_NQR_line_MHz": 9.48}, "O1": {"Vzz_1e21_V_per_m2": 5.12, "asymmetry": 0.07, "isotope": "17O", "quadrupole_coupling_size_MHz": 3.17, "highest_NQR_line_MHz": 0.95}, "O2": {"Vzz_1e21_V_per_m2": 6.48, "asymmetry": 0.03, "isotope": "17O", "quadrupole_coupling_size_MHz": 4.01, "highest_NQR_line_MHz": 1.2}, "O3": {"Vzz_1e21_V_per_m2": 5.86, "asymmetry": 0.06, "isotope": "17O", "quadrupole_coupling_size_MHz": 3.63, "highest_NQR_line_MHz": 1.09}, "O4": {"Vzz_1e21_V_per_m2": 6.32, "asymmetry": 0.11, "isotope": "17O", "quadrupole_coupling_size_MHz": 3.91, "highest_NQR_line_MHz": 1.17}}}, "ground_state": {"method": "r²SCAN", "program": "dft", "energy_above_hull_meV_per_atom": 0, "magnetic_order": "none"}, "notes_on_the_results": {"notes": ["By Löwdin's projections, Ga's p orbital along the axis of Vzz holds 0.50 electrons, and the two across it 0.49 each on average. These counts move charge from anions to cations, so they compare only between sites with like neighbours, and to about 0.03 electron. In our tests an imbalance of under 0.2 electron followed the gradient poorly.", "Where the asymmetry is near 1, Vzz's sign and axis say little."]}, "run_times": {"this_property": ["r²SCAN single point with electric field gradients (80 atoms, 54 k-points): 27 s on 16 vCPUs (AMD EPYC).", "r²SCAN single point (80 atoms, 54 k-points): 47 s on 16 vCPUs (AMD EPYC).", "Together these used 20 vCPU-minutes."]}}